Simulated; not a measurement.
{"formula": "La2GeSi2", "space_group": "C2/m", "property": "orbital make-up of the electronic states", "method": {"name": "r²SCAN, with Löwdin's projections of the states", "program": "our DFT code", "known_error": "In our tests on 61 crystals, our DFT code and VASP agreed within 0.05 eV on a centre and 1 point on a share nine times in ten, but another choice of orbitals often changes a share by 10 to 60% of itself, and typically moves a centre by 0.1 eV, or by 0.3 for an early metal's d and 0.7 for a metal's p."}, "notes": ["Our DFT code projects the states on free atoms' orbitals, made orthogonal by Löwdin's method, and our own script averages over energy, so counts and shares are approximate.", "A shell's centre is the mean energy of the middle 80% of its filled states, over all its element's atoms, and its marks are the means around their 10% and 90% points. Its count includes its share of the bonds, so a formally empty shell has one too.", "Energies are from the Fermi level, and states are counted down to −12 eV, or −17 for La 5d, Ge 4s, Ge 4p and Si 3p. A shell may have gaps between its marks, so its centre is a mean and needn't be a level. Weight in a distant band can pull a mark far out, and the centre too.", "Densities of states are of both spins, and are converged to about 5%, except beside narrow peaks and in dips. Those at the Fermi level are averaged over about 0.1 eV, so beside a steep edge they take in its tail.", "The rest of the states lies in shells that aren't named, such as most elements' outer s, or in no orbital, as between the atoms. Most metals' empty p shells aren't projected on, so their neighbours' counts and shares take in part of that weight.", "The d shell of La is wide enough to take in part of the neighbours' states, so its weight in the filled states and at the Fermi level can be too high.", "The f shell of La is empty in the free atom, so its count is mixed in from other states, and its weight in the filled states and at the Fermi level depends much on the projection."], "structure": {"cell": {"a": 11.234, "b": 4.399, "c": 10.86, "beta": 115.52}, "sites": [["La", "4i", 0.1056, 0, 0.4029], ["La", "4i", 0.2921, 0, 0.8602], ["Ge", "4i", 0.4405, 0, 0.1912], ["Si", "4i", 0.0231, 0, 0.9052], ["Si", "4i", 0.3896, 0, 0.3938]], "relaxed_in": "r²SCAN", "starting_structure": "a calculated one from the Alexandria database"}, "values": {"filled_shells": {"La 5d": {"electrons_per_atom": 2.2, "centre_eV": -2.17, "lower_mark_eV": -7.5, "upper_mark_eV": -0.3}, "La 4f": {"electrons_per_atom": 0.2, "centre_eV": -1.56, "lower_mark_eV": -5.5, "upper_mark_eV": -0.2}, "Ge 4s": {"electrons_per_atom": 1.3, "centre_eV": -8.87, "lower_mark_eV": -10.7, "upper_mark_eV": -2.9}, "Ge 4p": {"electrons_per_atom": 2.7, "centre_eV": -3.32, "lower_mark_eV": -7.6, "upper_mark_eV": -1.1}, "Si 3p": {"electrons_per_atom": 2.8, "centre_eV": -2.92, "lower_mark_eV": -7.2, "upper_mark_eV": -0.8}}, "states_at_the_fermi_level_per_eV_per_atom": 0.43, "mean_states_per_eV_per_atom_in_ranges_from_the_fermi_level": {"−1.5 to 0 eV": 0.51, "−0.3 to 0 eV": 0.56, "0 to 0.3 eV": 0.37, "0 to 1.5 eV": 0.6}, "shares_at_the_fermi_level_percent": {"La 5d": 51, "Si 3p": 18, "Ge 4p": 8, "La 4f": 8, "Ge 4s": 4, "the rest": 11}, "states_at_the_fermi_level_per_eV_per_atom_of_its_element": {"La 5d": 0.55, "La 4f": 0.083, "Ge 4s": 0.091, "Ge 4p": 0.18, "Si 3p": 0.19}}, "ground_state": {"method": "r²SCAN", "program": "our DFT code", "energy_above_hull_meV_per_atom": 80, "magnetic_order": "none"}, "notes_on_the_results": {"notes": ["Within 1.5 eV of the Fermi level the density of states, per eV and atom and averaged over about 0.1 eV, is highest (0.93) at the upper end of that range. Within 1.5 eV of the Fermi level it is lowest (0.35) at −1.00 eV."]}, "run_times": {"this_property": ["Our DFT code, r²SCAN single point with density of states (10 atoms, 9×9×9 k-mesh, 17×17×17 k-mesh for the density of states): 1.9 min on 16 vCPUs (AMD EPYC)."]}}